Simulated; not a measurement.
{"material": "amorphous HfTiO₄ on Si", "family": "amorphous insulators on silicon, germanium and other cubic channels", "design": {"channel": "Si", "host": "Ti", "guest": "Hf", "share": 0.5, "nitrogen": 0}, "what": "band alignment of amorphous HfTiO₄ and Si(001), as the mean of 10 stacks", "method": "A stack is periodic, with two abrupt interfaces on Si(001), and has no native oxide, interlayer, hydrogen or fixed charge. The insulator has just enough extra anions to take the electrons of the faces' cut bonds. The insulator was melted and quenched between the faces by the learned potential PET-MAD, with every mass set to 25 u, under restraints that keep the channel whole, its back bonds free of anions, the anions apart and the film unpolarised. Then r²SCAN relaxed it for up to about eight steps at one k-point, with the channel's inner planes held, and lined up the two sides by the potentials at their atoms. The insulator's edges are medians over 6 cells of the glass alone, which PET-MAD quenched and r²SCAN relaxed. They are from PBE0 with 1/ε∞ of exact exchange, in one snapshot of PET-MAD's zero-point and 300 K vibrations. The channel's edges are HSE06's at r²SCAN's lattice, with the valence edge raised as spin–orbit coupling raises r²SCAN's. The code is our DFT code, but for the channel's lattice and spin–orbit shift and the glass's ε∞, which are VASP's. The optical permittivity is from r²SCAN in VASP.", "check_against_measurements": {"summary": "This method failed its check, against internal photoemission from one group on 12 channels and photoemission from seven groups on silicon. Between channels, a change in the insulator's conduction edge over the channel's valence edge was 0.68 eV off (root mean square), where 0.5 was allowed and predicting no change gives 0.70. A change of insulator was 0.69 eV off for electrons, against 0.64, and 0.87 for holes, against 0.92. Without silica, both were about twice as far off as predicting no change. Against internal photoemission, the conduction edges of insulators other than silica lay 0.5 eV too low on silicon, on average, and 0.5 eV too high on germanium. Barriers for holes were 0.7 eV too high on average, and Al₂O₃'s and HfO₂'s on silicon 0.9 to 2.3 eV too high. Nine of the alloy channels weren't compared, SiGe among them. The channel's gap, which the barrier for electrons subtracts, is unchecked, as are the density, the permittivity and the bonds.", "properties": {}}, "caveats": ["The potential feels no long-range field, and it sets where the ions near the interface end up, and so the interface's dipole. Melting eight pairs again in r²SCAN moved their mean barriers by up to 0.7 eV, and the standard errors leave that out.", "A stack has a gap if r²SCAN gives it over 0.3 eV at its one k-point. The others are averaged in, and the mean is unsound if they are the majority.", "By our own rule, a cell is partly crystallised if its cations' strongest Bragg peak is over half a perfect crystal's. Glassy ones have 0.15 to 0.4 of it, and some lie between.", "The hybrid's gaps of these glasses can miss those of real films by about 2 eV either way. Silica's is 9.9 eV against a measured 8.9 (Afanas'ev and Stesmans, 2000)."], "against_photoemission": "This very pair wasn't compared. In the check's Al₂Hf₂O₇ on Si, the insulator's conduction edge over the channel's valence edge is 0.76 eV below one group's measured value, and the barrier for holes is 1.77 eV above one group's measured value. In the check's HfO₂ on Si, the insulator's conduction edge over the channel's valence edge is 0.65 eV below the median of 3 series of measurements (whose values span 0.1 eV), and the barrier for holes is 1.12 eV above the median of 6 series of measurements (whose values span 0.6 eV). In the check's Hf₀.₇Si₀.₃O₂ on Si, the insulator's conduction edge over the channel's valence edge is 0.37 eV below the median of 2 series of measurements (whose values span 0.5 eV), and the barrier for holes is 1.20 eV above the median of 2 series of measurements (whose values span 0.6 eV). In the check's Hf₀.₉Si₀.₁O₂ on Si, the insulator's conduction edge over the channel's valence edge is 0.25 eV below one group's measured value, and the barrier for holes is 0.63 eV above one group's measured value. In the check's TiO₂ on Si, the barrier for holes is 1.13 eV above one group's measured value. This design may miss by another amount.", "percent_of_stacks_with_a_gap": 40.0, "channel_gap_ev": 1.117, "values": {"electron_barrier_ev": null, "hole_barrier_ev": null, "insulator_gap_ev": 5.13, "density_g_cm3": 6.182, "optical_permittivity": 4.397}, "standard_errors_of_sampling": {"electron_barrier_ev": 0.078, "hole_barrier_ev": 0.075, "insulator_gap_ev": 0.024, "density_g_cm3": 0.017, "optical_permittivity": 0.025}, "standard_deviation_between_stacks_ev": 0.23, "with_the_glass_edges_from": {"r2scan": {"electron_barrier_ev": null, "hole_barrier_ev": null}, "hse06": {"electron_barrier_ev": null, "hole_barrier_ev": null}, "dielectric_dependent_pbe0_at_rest": {"electron_barrier_ev": null, "hole_barrier_ev": null}}, "partly_crystallised_but_counted_with_the_rest": {"stacks": "0 of 10", "cells_of_the_glass": "0 of 6"}, "definitions": "The barrier for holes is the channel's valence edge less the insulator's, and that for electrons is the insulator's conduction edge less the channel's. By our own rule, the glass's valence edge passes over one filled level for every 20 anions, which in oxides usually puts it 0.2 to 0.7 eV under the highest, and with nitrogen can put it further. Its conduction edge passes over up to as many empty levels that are spread over fewer than ten atoms.", "notes_on_the_results": {"why_null": "Most of this design's stacks have no gap, so charge can cross their interfaces and pin the line-up. The mean barriers are left null, as are those of each stack with no gap."}, "run_times": ["r²SCAN and HSE06 on the channel's crystal in our DFT code (8 atoms): 26 s on 16 vCPUs (Intel Xeon).", "melt, quench and vibrations of the glass with PET-MAD, 6 runs (102 atoms): 2,140 to 2,190 s each on 4 vCPUs (AMD EPYC).", "r²SCAN relaxation of the glass in our DFT code, 6 runs (102 atoms): 198 to 529 s each on 16 vCPUs (AMD EPYC, Intel Xeon).", "levels of the glass in our DFT code, once with HSE06 and twice with dielectric-dependent PBE0, 6 runs (102 atoms): 435 to 1,007 s each on 16 vCPUs (AMD EPYC, Intel Xeon).", "melt and quench of the insulator on the channel with PET-MAD, 10 runs (218 atoms): 1,124 to 1,608 s each on 16 vCPUs (AMD EPYC).", "r²SCAN relaxation of the stack in our DFT code, 10 runs (218 atoms): 143 to 452 s each on 16 vCPUs (AMD EPYC)."]}